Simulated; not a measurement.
{"series": "The residual resistivity of amorphous W–B–N with W:B about 3:2", "what_changes": "the share of N", "about": "These values are gathered from the members' own records, and the series may have further members that aren't given here. A pair of members is compared in the methods that have both. The methods disagree on it if two put it in opposite orders, each by more than any stated margin, and it's otherwise too close to tell if one is within that margin. Signs are counted likewise. A percentage is null where the mean size is within the margin. Agreement between methods doesn't show that they're right.", "quantities": [{"quantity": "the residual resistivity, in µΩ·cm", "methods_and_checks": ["The Kubo–Greenwood formula on plane-wave DFT in VASP, with our own extrapolation from an added scattering rate η to none, in three glasses of about 140 atoms that a learned potential quenched, with their atoms at rest after relaxations by a learned potential and then PBEsol. The cells' scatter leaves a value unsure by several per cent or more, in all the methods alike, so close members' order is unsure. We haven't tested the size of the glass's cell, or the speed of its quench. This method missed its lab check on glasses. r²SCAN (or PBEsol, for one with moments) was off by a factor of 1.5 on average, where our limit for passing is 1.35, against the measured resistivities of 14 amorphous alloys of transition metals with Si, Al or N. It was too low for 12 of them, and sevenfold too low for the richest in Si. It also put two of Ti with Si in the wrong order, among three pairs that differ only in composition. All were of two elements, only one had N, and none had Cu, Ru, Rh, Ir, B, C, O or two transition metals."], "members": [{"member": "10.0 at.% N", "note": "Up to 3 of a cell's light atoms ended within 1.6 Å of another, and so are bonded to each other.", "r²SCAN": 178.0, "PBEsol": 173.0, "LDA": 171.0}, {"member": "25.0 at.% N", "note": "Up to 29 of a cell's light atoms ended within 1.6 Å of another, and so are bonded to each other.", "r²SCAN": 244.0, "PBEsol": 230.0, "LDA": 229.0}], "agreement": {"margin": 10.0, "all methods": {"on_each_member's_sign": {"agree": 2, "disagree": 0}, "on_each_pair's_order": {"agree": 1, "disagree": 0}}, "PBEsol against r²SCAN": {"on_each_member's_sign": {"agree": 2, "disagree": 0}, "on_each_pair's_order": {"agree": 1, "disagree": 0}, "mean_difference": -9.5, "mean_absolute_difference_as_percent_of_the_mean_size": 4.5, "mean_absolute_difference_in_changes_between_members_as_percent_of_their_mean_size": 13.6}, "LDA against r²SCAN": {"on_each_member's_sign": {"agree": 2, "disagree": 0}, "on_each_pair's_order": {"agree": 1, "disagree": 0}, "mean_difference": -11.0, "mean_absolute_difference_as_percent_of_the_mean_size": 5.2, "mean_absolute_difference_in_changes_between_members_as_percent_of_their_mean_size": 12.1}}}]}